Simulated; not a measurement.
{"formula": "NbRh4In3", "space_group": "I4/mmm", "property": "Bader charges", "method": {"name": "r²SCAN, with Bader's analysis of the density", "program": "our DFT code", "known_error": "In our tests on over 100 crystals, our DFT code's and VASP's mean charges of an element differed by 0.01 e in the median, and by about 0.3 e at most, in perchlorates, where our DFT code's match a calculation with all the electrons."}, "notes": ["A Bader charge is not an oxidation state: in a salt it's usually smaller, and in an alloy it also counts how the atoms share the space.", "Our own script averages the atoms' charges, and gives any maximum of the density on a bond between two like atoms of a non-metal or metalloid to those atoms.", "Electrons between the atoms, as in an electride, count as an atom's unless the density has a maximum there."], "structure": {"cell": {"a": 4.291, "c": 14.184}, "sites": [["Nb", "2a", 0, 0, 0], ["Rh", "8g", 0, 0.5, 0.1196], ["In", "2b", 0, 0, 0.5], ["In", "4e", 0, 0, 0.2512]], "relaxed_in": "r²SCAN", "starting_structure": "a calculated one from the Alexandria database"}, "values": {"mean_charges_e": {"Nb": 1.41, "Rh": -0.78, "In": 0.57}, "mean_basin_volumes_Å3": {"Nb": 13.0, "Rh": 18.0, "In": 15.3}}, "ground_state": {"method": "r²SCAN", "program": "our DFT code", "energy_above_hull_meV_per_atom": 0, "magnetic_order": "none"}, "run_times": {"this_property": ["Our DFT code, r²SCAN single point with Bader charges (8 atoms, 800 k-points): 22 s on 4 vCPUs (AMD EPYC)."]}}